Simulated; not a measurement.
{"formula": "AgNiF3", "space_group": "Cmcm", "property": "effective masses", "method": {"name": "r²SCAN+U without spin–orbit coupling or phonons, as the bare bands' conductivity masses, averaged over each edge's carriers at 300 K", "program": "The DFT code and BoltzTraP2 26.3.1"}, "notes": ["A carrier's mass is the harmonic mean over directions.", "The distance to the next band is the least at one k-point, among the states within 0.1 eV of the edge.", "The moments are held in their order, which a real crystal may have lost at 300 K. Another order, even of nearly the same energy, can halve or double a heavy mass.", "These masses can depend strongly on the U, and with the same U two codes differed by a quarter in one of our tests. Real carriers in such a crystal may hop as small polarons, which are left out.", "Coordinates of k are in the reciprocal axes of the conventional cell.", "The remaining notes are on the crystal's structure and ground state.", "In our tests on five chlorides and bromides, the gap in r²SCAN with a U was up to 1.5 eV too narrow. We have tested no fluoride, whose gap may be several eV too narrow.", "r²SCAN+U can choose the wrong magnetic order, or give one to a crystal that really has none."], "caution": "Some of these results are doubtful; see the notes after them.", "values": {"electron_mass_mₑ": 0.49, "electron_masses_by_direction_mₑ": {"along b": 0.46, "along c": 0.49, "along a": 0.52}, "electron_density_of_states_mass_mₑ": 0.48, "effective_density_of_conduction_states_at_300_K_per_cm3": 8.5e+18, "conduction_bottom_at": "Γ", "distance_to_the_next_conduction_band_of_its_spin_eV": 1.81, "hole_mass_mₑ": 4.1, "hole_masses_by_direction_mₑ": {"along a": 1.6, "along c": 12, "along b": 36}, "hole_density_of_states_mass_mₑ": 8.7, "effective_density_of_valence_states_at_300_K_per_cm3": 6.4e+20, "valence_top_at": "zone-boundary point k = (0.5, 0.5, 0)", "distance_to_the_next_valence_band_of_its_spin_eV": 0.0}, "structure": {"cell": {"a": 3.009, "b": 10.575, "c": 7.586}, "sites": [["Ag", "4c", 0, 0.2548, 0.25], ["Ni", "4a", 0, 0, 0], ["F", "4c", 0, 0.9455, 0.25], ["F", "8f", 0, 0.3755, 0.5436]], "relaxed_in": "r²SCAN+U (U = 2.4 eV on Ni)", "starting_structure": "a calculated one from the Materials Project"}, "ground_state": {"method": "r²SCAN+U", "program": "dft", "energy_above_hull_meV_per_atom": 7, "magnetic_order": "antiferromagnetic"}, "notes_on_the_results": {"notes": ["The remaining notes are on the crystal's structure and ground state.", "The crystal lies 7 meV per atom above another structure of this formula, one from our own calculations in space group Pnma."], "on_the_method": {"known_error": "We have no test on magnets or on bands as narrow as its holes', whose masses depend strongly on the functional and the U, and whose real carriers often hop as small polarons."}}, "run_times": {"this_property": ["r²SCAN+U single point with band energies, 5 runs (10 atoms, 320 k-points, spin-polarised): from 11 s (bands at 264 k-points) to 24 s (bands at 320 k-points) on 16 vCPUs (AMD EPYC), summing to 93 s.", "BoltzTraP2, band interpolation and Boltzmann transport (10 atoms, 16 bands, 649 irreducible k-points): 17 s on 4 vCPUs (AMD EPYC).", "Together these used 26 vCPU-minutes."]}}